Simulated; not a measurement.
{"formula": "RhSbTe", "space_group": "Pca2_1", "property": "Mössbauer parameters", "of": {"nucleus": "121Sb"}, "method": {"name": "r²SCAN", "program": "dft", "known_error": "In our tests its isomer shifts missed 16 measured ones by 0.5 mm/s on average, and its quadrupole couplings missed 83 measured ones of various elements, three of them Sb's, by 10% in the median."}, "notes": ["The parameters are for atoms at rest. Velocities are for the γ ray of 37.13 keV. The coupling is eQVzz, for the ground level's tabulated quadrupole moment Q of −543 mb (Stone, IAEA, INDC(NDS)-0833, 2021).", "The isomer shift is against InSb, from the density at the nucleus by a straight line that is fitted to the measured shifts of 16 sites. In our tests that line put InSb itself at +0.47 mm/s, and not at zero. How well it ranks similar crystals hasn't been tested.", "Spin–orbit coupling is left out, which can move the gradients at and beside Sb and Te. In our tests it moved some heavy elements' by next to nothing, and Bi's in Bi₂Se₃ by over half."], "caution": "The crystal's structure or ground state is in some doubt; see the notes after the results.", "values": {"sites": {"Sb": {"isomer_shift_mm_per_s": -0.39, "quadrupole_coupling_mm_per_s": -13.15, "Vzz_1e21_V_per_m2": 30.0, "asymmetry": 0.02, "Vzz_axis": "towards a neighbouring Te"}}}, "structure": {"cell": {"a": 6.448, "b": 6.459, "c": 6.443}, "sites": [["Rh", "4a", 0.0033, 0.2466, 0], ["Sb", "4a", 0.1278, 0.1199, 0.371], ["Te", "4a", 0.1249, 0.6271, 0.1235]], "relaxed_in": "r²SCAN", "starting_structure": "a calculated one from the Alexandria database"}, "ground_state": {"method": "r²SCAN", "program": "dft", "energy_above_hull_meV_per_atom": 0, "magnetic_order": "none"}, "notes_on_the_results": {"notes": ["By Löwdin's projections, Sb's valence shell holds 1.68 s and 3.18 p electrons, of which the p orbital along the axis of Vzz holds 0.87 electrons, and the two across it 1.16 each on average. These counts move charge from anions to cations, so they compare only between sites with like neighbours, and to about 0.03 electron. In our tests such counts followed large changes of a gradient, but not always those of about 10%. In a few test crystals an s electron was worth about −19 mm/s of shift, and a p electron +1.", "The remaining notes are on the crystal's structure and ground state.", "Without spin–orbit coupling, a narrow gap in r²SCAN of a compound of Sb, Te, Hg or Tl can be too wide as well as too narrow."]}, "run_times": {"this_property": ["r²SCAN single point with electric field gradients (12 atoms, 128 k-points): 26 s on 4 vCPUs (AMD EPYC).", "r²SCAN single point (12 atoms, 128 k-points): 37 s on 4 vCPUs (AMD EPYC).", "Together these used 4.2 vCPU-minutes."]}}